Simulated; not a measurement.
{"formula": "LuCuO2", "space_group": "P6_3/mmc", "property": "large polarons", "method": {"name": "r²SCAN, by Fröhlich's model and Feynman's solution of it, from the band masses, the Born charges and the vibrations at Γ", "program": "our DFT code", "known_error": "In our tests on six simple semiconductors and halides, the electrons' coupling lay within 20% of the value that follows from measurements in five (listed by Devreese, arXiv:cond-mat/0004497) and was half of it in CuCl (whose measured phonon we took from memory), and holes, edges of d or f bands and compounds of Pb, Bi or Po weren't tested."}, "notes": ["Masses are in electron masses, at the polar phonons' energy from each band edge, and α is the Fröhlich coupling. The model leaves out short-range forces, which can trap a carrier whatever its α.", "The remaining notes are on the crystal's structure and ground state.", "r²SCAN binds monovalent Cu in oxides too weakly against divalent Cu and the metal, by about 0.1 eV for each Cu atom in our test against measurement. So it makes Cu₂O unstable against CuO and Cu, though the real one is stable.", "r²SCAN puts Cu's and Ag's filled d levels too high, so such a compound's gap is typically 0.8 to 1.5 eV too narrow, and can close."], "structure": {"cell": {"a": 3.427, "c": 11.379}, "sites": [["Lu", "2a", 0, 0, 0], ["Cu", "2c", "1/3", "2/3", 0.25], ["O", "4f", "1/3", "2/3", 0.0905]], "relaxed_in": "r²SCAN", "starting_structure": "a calculated one from the Alexandria database"}, "values": {"electron_frohlich_coupling": 1.56, "electron_polaron_binding_meV": 83, "electron_polaron_mass_m_e": 0.92, "hole_frohlich_coupling": 4.2, "hole_polaron_binding_meV": 237, "hole_polaron_mass_m_e": 14, "mean_longitudinal_polar_phonon_meV": 52}, "ground_state": {"method": "r²SCAN", "program": "our DFT code", "energy_above_hull_meV_per_atom": 31, "magnetic_order": "none"}, "notes_on_the_results": {"notes": ["ε∞ is 4.80 and ε₀ is 10.5, and 1/ε∞ − 1/ε₀, as a mean over directions, is 0.112. The longitudinal polar modes that screen most lie between 30 and 86 meV.", "Electrons, at Γ: the conductivity mass is 0.69, and α uses ⟨√m⟩² = 0.71. Summed over the polar modes, α is 1.56, and with a mean phonon of 52 meV the length √(ħ/2mω) is 10.2 Å. The polaron is bound by 83.1 meV, and its mass is 0.92.", "Holes, at H: the conductivity mass is 4.1, and α uses ⟨√m⟩² = 5.3, over 2 bands. Summed over the polar modes, α is 4.20, and with a mean phonon of 53 meV the length √(ħ/2mω) is 3.7 Å. The polaron is bound by 237 meV, and its mass is 14. With the band's anisotropy, the coupling is taken to add to the polaron's mass as α = 4.72 would in a round band. The bands' mixing, which is left out, would make the polaron heavier. By direction and band, the masses run from about 3.1 to 23 or more, so one mass stands for them only roughly. So heavy a carrier, with so short a length, may really be a small polaron, which this model doesn't describe. Another valley at Γ, 0.14 eV further from the gap, is left out.", "The remaining notes are on the crystal's structure and ground state.", "An estimate puts this formula's other structure higher. It rests on a stored DFT result in VASP's r²SCAN, shifted by a fit to the scale of our DFT code's r²SCAN. Only the shift depends on a structure that a learned potential relaxed."]}, "run_times": {"this_property": ["Our DFT code, r²SCAN DFPT Γ-point phonons, permittivity and Born charges with their ground state (8 atoms, 192 k-points, further k-points of its own for the field's response): 24 s on 16 vCPUs (AMD EPYC).", "Our DFT code, r²SCAN single point with band energies, 6 runs (8 atoms, 98 k-points): from 5 s (bands at 1 k-point) to 13 s (bands at 57 k-points) on 4 vCPUs (AMD EPYC), summing to 56 s.", "Together these used 10 vCPU-minutes."]}}